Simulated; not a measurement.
{"material": "amorphous Si₄₉Sr₄₂Al₉ oxide", "family": "silicate, aluminate and oxynitride glasses", "design": {"Al": 9, "Mg": 0, "Sr": 42, "La": 0, "Y": 0, "Sc": 0, "Ta": 0, "Ti": 0, "nitrogen": 0}, "nominal_atomic_percent": {"Si": 19.33, "Sr": 16.57, "Al": 3.55, "O": 60.55}, "method": "A learned potential (a NEP fitted to r²SCAN) cooled 16 melts of about 398 atoms from 3690 K at 7 K/ps in LAMMPS. Anions were kept from pairing in the melts, and any percentage of N in the name is of the anions. The densities and neighbours are the potential's, at 300 K, over the 16 that stayed amorphous. The mean coordination counts the anions around a cation, which lie within 2.4 Å of Al, 2.1 Å of Si and 3.3 Å of Sr. The neighbours are counted in the same way. The rest are means over small cells, which the potential quenched faster. r²SCAN in the DFT code relaxed the atoms without spin, in a cell whose volume the potential had set, and HSE06 was run on the result. A gap lies between a cell's highest filled and lowest empty levels at Γ, so tail and defect states count. The formation energy is from the elements' crystals and O₂ and N₂ molecules, with no correction. The quench is many orders of magnitude faster than any real melt's, and the glass has no hydrogen or pores, so a deposited film may be denser or lighter. This composition may crystallise or unmix when it is really melted.", "check_against_measurements": {"summary": "This method's density was compared with 56 measurements on bulk silicate, aluminate and oxynitride glasses, of which 23 were new after the potential's last refit. It was 4% low on average and 11% low at worst, in the only glass with Ta, and a change between two glasses was off by 3.7% (root mean square). Only one glass had Ti, and every one with nitrogen also had Mg, Sr, Sc, Y or La. The number density is the same quantity over the known mean mass, so it has the same errors. No deposited film was compared, and nor was any gap, formation energy or coordination number.", "properties": {"density": {"bar": "met", "least_change_taken_as_resolved": "8%"}, "number density": {"bar": "met", "least_change_taken_as_resolved": "8%"}}}, "density_g_per_cm3": {"mean": 3.388, "standard_error": 0.006}, "atoms_per_nm3": {"mean": 66.699, "standard_error": 0.122}, "mean_coordination": {"mean": 5.217, "standard_error": 0.01}, "formation_energy_ev_per_atom": {"mean": -3.14, "standard_error": 0.005}, "r2scan_gap_ev": {"mean": 4.141, "standard_error": 0.047}, "hse06_gap_ev": {"mean": 5.194, "standard_error": 0.044}, "each_glass_density_g_per_cm3": [3.369, 3.348, 3.409, 3.379, 3.42, 3.375, 3.367, 3.351, 3.385, 3.369, 3.415, 3.416, 3.386, 3.437, 3.38, 3.405], "neighbours": {"Al": {"O": {"number": 4.08, "distance_angstrom": 1.772}}, "Si": {"O": {"number": 4.001, "distance_angstrom": 1.637}}, "Sr": {"O": {"number": 6.88, "distance_angstrom": 2.672}}}, "small_cells": {"asked": 6, "relaxed": 6, "with_hse06": 6, "whose_relaxation_ended_early": 0, "with_crystalline_order": 0}, "run_times": ["a learned potential's quench at 7 K/ps in LAMMPS, 4 melts to a run, 4 runs (398 atoms): 3,507 to 3,582 s each on 4 vCPUs (AMD EPYC).", "a learned potential's quench of 6 small cells in LAMMPS (79 atoms): 247 s on 4 vCPUs (AMD EPYC).", "r²SCAN relaxation, 6 runs (79 to 81 atoms): 28 to 71 s each on 16 vCPUs (AMD EPYC, Intel Xeon).", "r²SCAN single point, 6 runs (79 to 81 atoms): 12 to 20 s each on 16 vCPUs (Intel Xeon).", "HSE06 single point, 6 runs (79 to 81 atoms): 19 to 35 s each on 16 vCPUs (AMD EPYC, Intel Xeon)."]}